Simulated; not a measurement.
{"guest": "Br", "face": "Rh(100)", "about": "Br in place of Rh, from the face inwards. That bears on whether it gathers at the face of a growing film of Rh, or is buried in it.", "method": "Plane-wave PAW DFT in VASP 6.6.1, with its usual datasets at 450 eV. rev-vdW-DF2 made the structures, from the proposals of the learned potential PET-MAD. RPBE, BEEF-vdW and r²SCAN+rVV10 are single points on those, with all lengths scaled to each one's own lattice. The face is an ideal one, in a small cell with no other defect, and energies are electronic unless they say otherwise. The slab is Rh48, 9.4 Å thick with its lowest 16 atoms held, in a cell of 0.58 nm² by 23 Å. Its k-mesh is 3×3 for structures and 5×5 for energies, which are extrapolated from a Gaussian smearing of 0.2 eV, and have a dipole correction. The slab's runs have no spin, and each state was tested for a magnet from one start in rev-vdW-DF2. Against rev-vdW-DF2's, lengths are +1.2% in RPBE, +1.2% in BEEF-vdW, -0.3% in r²SCAN+rVV10. The guest is counted from HBr less ½ H2, in the gas, and the atom that it replaces from solid Rh.", "search": "One Rh atom was replaced in each of 3 of its planes. At each site, PET-MAD relaxed 32 starts up to 1.5 Å off the site, and DFT the lowest one or two that stayed within 2.4 Å of it and left the other atoms on theirs. Any structure in which whole planes of the film had slid was set aside, even if lower, since these values are for the unfaulted film. The guest may be lower between the atoms, on top of the face, or where a neighbour has filled the site, none of which is sought here, and nor is any barrier.", "known_errors": ["Our check against measurements, mostly quoted ones, had only lone atoms in pure metals, with no halogen and only two on a lattice site. It added the interstitials' zero-point energies. For the deepest H's energy against the enthalpy of solution in the bulk, in 14 cases (H), rev-vdW-DF2 was off by a mean 0.11 eV (24% of their mean size), and by 21% in the changes between them, which met our mark. The first figure is 42% in RPBE, 52% in BEEF-vdW and 23% in r²SCAN+rVV10. For the face's state against the deepest, beside the enthalpy of segregation, in 15 cases (C, S, Si and H), rev-vdW-DF2 was off by a mean 0.29 eV (23% of their mean size), and by 56% in the changes between them, which missed our mark. The first figure is 25% in RPBE, 25% in BEEF-vdW and 30% in r²SCAN+rVV10. Those on a lattice site were off by 0.70 eV (50%) and 0.75 eV (79%), against measurements that we had marked beforehand as weak.", "In random samples, the differences between a case's states and tops moved by a mean 0.01 eV (1% of their mean size) and at most 0.10 eV, in 174 cases, with two more k-points each way in rev-vdW-DF2. Lone atoms' formation energies then moved by a mean 0.01 eV (1% of their mean size) and at most 0.14 eV, in 171 cases. The Bader charges' grid wasn't tested.", "Our DFT code, a second code with its own datasets, differed on the energies between states and tops by a mean 0.02 eV (1% of their mean size) and at most 0.14 eV, in 122 cases, and in r²SCAN+rVV10 by a mean 0.02 eV (1% of their mean size) and at most 0.15 eV, in 122 cases. It didn't repeat the formation energies.", "On lattice sites, a larger slab moved those differences in rev-vdW-DF2 by a mean 0.11 eV (13% of their mean size) and at most 0.53 eV, in 18 cases, and the formation energies by a mean 0.09 eV (5% of their mean size) and at most 0.59 eV, in 20 cases.", "Between the atoms, a larger slab moved those differences in rev-vdW-DF2 by a mean 0.08 eV (4% of their mean size) and at most 0.37 eV, in 9 cases, and the formation energies by a mean 0.05 eV (4% of their mean size) and at most 0.20 eV, in 9 cases.", "With three times the starts, on the same potential, 1 of 119 states and 1 of 15 tops were new or over 0.05 eV lower."], "sites": [{"site_under_the_outermost_atoms_Å": 0.0, "outcome": "No minimum was found with the guest on that site. DFT's starts ended 2 with the guest over 2.4 Å from the site."}, {"site_under_the_outermost_atoms_Å": 1.8, "the_guest_lies": "beside or over the vacancy, rather than in it", "formation_energy_eV": {"rev-vdW-DF2": 2.46, "RPBE": 2.85, "BEEF-vdW": 2.55, "r²SCAN+rVV10": 2.52, "range": "0.39 eV, 15% of their mean size", "signs": "agree"}, "energy_over_that_at_3.7_Å_eV": {"rev-vdW-DF2": -0.55, "RPBE": -0.71, "BEEF-vdW": -0.57, "r²SCAN+rVV10": -0.8, "range": "0.25 eV, 38% of their mean size", "signs": "agree"}, "in_rev-vdW-DF2": {"move_off_the_site_Å": 1.11, "height_over_the_clean_face's_outermost_atoms_Å": -0.72, "nearest_neighbours_Å": {"Rh": [2.37, 2.37, 2.37, 2.37]}, "bader_charge_e": -0.07, "largest_move_of_a_film_atom_Å": 0.35, "it_and_its_neighbours_Å": "Br 0.00 0.00 -0.72; Rh 0.00 2.20 0.19; Rh 0.00 -2.20 0.19; Rh -2.20 0.00 0.19; Rh 2.20 0.00 0.19"}}, {"site_under_the_outermost_atoms_Å": 3.7, "the_guest_lies": "in the site", "formation_energy_eV": {"rev-vdW-DF2": 3.01, "RPBE": 3.56, "BEEF-vdW": 3.12, "r²SCAN+rVV10": 3.32, "range": "0.55 eV, 17% of their mean size", "signs": "agree"}, "in_rev-vdW-DF2": {"move_off_the_site_Å": 0.22, "height_over_the_clean_face's_outermost_atoms_Å": -3.51, "nearest_neighbours_Å": {"Rh": [2.63, 2.63, 2.63, 2.63, 2.76, 2.76, 2.77, 2.77, 2.89, 2.89, 2.89, 2.89]}, "bader_charge_e": -0.1, "largest_move_of_a_film_atom_Å": 0.1, "it_and_its_neighbours_Å": "Br 0.00 0.00 -3.51; Rh 1.94 0.00 -1.74; Rh 0.00 -1.94 -1.74; Rh 0.00 1.95 -1.74; Rh -1.95 0.00 -1.74; Rh 1.95 -1.95 -3.72; Rh 1.95 1.95 -3.72; Rh -1.95 -1.95 -3.72; Rh -1.95 1.95 -3.72; Rh 1.92 0.00 -5.67; Rh 0.00 -1.92 -5.67; Rh 0.00 1.93 -5.67; Rh -1.93 0.00 -5.67"}}], "doubts": ["Some of these results are doubtful; see the notes after them."], "notes_on_the_results": {"doubts": ["The state at 1.8 Å isn't the lowest that was found. A structure with the guest over 2.4 Å from the site lies 2.80 eV lower, in rev-vdW-DF2 on the structures' mesh, and such structures weren't sought for themselves."]}, "run_times": ["rev-vdW-DF2 single points on a crystal at several volumes in VASP (1 atoms): 361 s on 16 vCPUs (AMD EPYC).", "RPBE single points on a crystal at several volumes in VASP (1 atoms): 28 s on 16 vCPUs (Intel Xeon).", "BEEF-vdW single points on a crystal at several volumes in VASP (1 atoms): 242 s on 16 vCPUs (Intel Xeon).", "r²SCAN+rVV10 single points on a crystal at several volumes in VASP (1 atoms): 82 s on 16 vCPUs (AMD EPYC).", "a search with the learned potential PET-MAD, 4 runs (48 atoms): 43 to 105 s each on 16 vCPUs (AMD EPYC, Intel Xeon).", "rev-vdW-DF2 relaxation of a slab in VASP, with the learned potential PET-MAD choosing the steps, 7 runs (48 atoms): 665 to 2,737 s each on 16 vCPUs (AMD EPYC, Intel Xeon).", "rev-vdW-DF2 single point on a slab in VASP, with Bader's charges by critic2, 3 runs (48 atoms): 716 to 1,003 s each on 16 vCPUs (AMD EPYC, Intel Xeon).", "RPBE, BEEF-vdW and r²SCAN+rVV10 single points on a slab in VASP, 3 runs (48 atoms): 4,160 to 4,822 s each on 16 vCPUs (AMD EPYC, Intel Xeon).", "rev-vdW-DF2 test for spin in VASP, 3 runs (48 atoms): 1,718 to 4,755 s each on 16 vCPUs (AMD EPYC).", "rev-vdW-DF2 relaxation of a molecule, and its single points in four functionals, in VASP, 2 runs (2 atoms): 132 to 145 s each on 16 vCPUs (AMD EPYC)."]}